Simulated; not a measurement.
{"material": "amorphous Zn₀.₈Ta₀.₂O₁.₃ on InSb", "family": "amorphous insulators on silicon, germanium and other cubic channels", "design": {"channel": "InSb", "host": "Zn", "guest": "Ta", "share": 0.2, "nitrogen": 0}, "what": "one periodic stack of amorphous Zn₀.₈Ta₀.₂O₁.₃ and InSb(001), with two interfaces", "formula": "In48Ta18Zn72O129Sb40", "method": "A stack is periodic, with two abrupt interfaces on InSb(001), and has no native oxide, interlayer, hydrogen or fixed charge. Both of the channel's faces end in In. The insulator has just enough extra anions to take the electrons of the faces' cut bonds. The insulator was melted and quenched between the faces by the learned potential PET-MAD, with every mass set to 25 u, under restraints that keep the channel whole, its back bonds free of anions, the anions apart and the film unpolarised. Then r²SCAN relaxed it for up to about eight steps at one k-point, with the channel's inner planes held, and lined up the two sides by the potentials at their atoms. The insulator's edges are medians over 6 cells of the glass alone, which PET-MAD quenched and r²SCAN relaxed. They are from PBE0 with 1/ε∞ of exact exchange, in one snapshot of PET-MAD's zero-point and 300 K vibrations. The channel's edges are HSE06's at r²SCAN's lattice, with the valence edge raised as spin–orbit coupling raises r²SCAN's. The code is our DFT code, but for the channel's lattice and spin–orbit shift and the glass's ε∞, which are VASP's.", "check_against_measurements": {"summary": "This method failed its check, against internal photoemission from one group on 12 channels and photoemission from seven groups on silicon. Between channels, a change in the insulator's conduction edge over the channel's valence edge was 0.68 eV off (root mean square), where 0.5 was allowed and predicting no change gives 0.70. A change of insulator was 0.69 eV off for electrons, against 0.64, and 0.87 for holes, against 0.92. Without silica, both were about twice as far off as predicting no change. Against internal photoemission, the conduction edges of insulators other than silica lay 0.5 eV too low on silicon, on average, and 0.5 eV too high on germanium. Barriers for holes were 0.7 eV too high on average, and Al₂O₃'s and HfO₂'s on silicon 0.9 to 2.3 eV too high. Nine of the alloy channels weren't compared, SiGe among them. The channel's gap, which the barrier for electrons subtracts, is unchecked, as are the density, the permittivity and the bonds.", "properties": {}}, "caveats": ["The potential feels no long-range field, and it sets where the ions near the interface end up, and so the interface's dipole. Melting eight pairs again in r²SCAN moved their mean barriers by up to 0.7 eV, and the standard errors leave that out.", "A stack has a gap if r²SCAN gives it over 0.3 eV at its one k-point. The others are averaged in, and the mean is unsound if they are the majority.", "By our own rule, a cell is partly crystallised if its cations' strongest Bragg peak is over half a perfect crystal's. Glassy ones have 0.15 to 0.4 of it, and some lie between.", "The hybrid's gaps of these glasses can miss those of real films by about 2 eV either way. Silica's is 9.9 eV against a measured 8.9 (Afanas'ev and Stesmans, 2000)."], "caution": "Some of these results are doubtful; see the notes after them.", "this_stack": {"electron_barrier_ev": 1.417, "hole_barrier_ev": 2.833, "r2scan_gap_at_one_k_point_ev": 0.853}, "mean_of_all_stacks": {"electron_barrier_ev": 1.442, "hole_barrier_ev": 2.807, "percent_with_a_gap": 100.0}, "partly_crystallised": false, "strongest_bragg_peak_of_the_cations": 0.218, "mean_atom_of_the_channel_faces": {"bonds_to_insulator_anions": 2.625, "bonds_to_insulator_cations": 0.25, "bonds_along_the_face": 0.0, "share_with_under_four_bonds": 0.0}, "largest_force_left_ev_angstrom": 0.128, "quench_ps": 15.9, "structure_from_learned_potential": {"lattice_angstrom": [[13.113, 0.0, 0.0], [0.0, 13.113, 0.0], [0.0, 0.0, 34.205]], "sites_fractional": [["In", 0.0209, 0.0269, 0.4696], ["In", 0.2284, 0.2146, 0.4615], ["In", 0.9918, 0.4671, 0.5], ["In", 0.3071, 0.766, 0.4933], ["In", 0.4866, 0.9802, 0.4777], ["In", 0.7641, 0.2729, 0.4707], ["In", 0.5073, 0.5792, 0.483], ["In", 0.764, 0.7211, 0.4769], ["Sb", 0.1027, 0.3681, 0.4312], ["Sb", 0.384, 0.1105, 0.4252], ["Sb", 0.1394, 0.8679, 0.4375], ["Sb", 0.3593, 0.6321, 0.4283], ["Sb", 0.61, 0.3923, 0.4364], ["Sb", 0.8695, 0.1255, 0.4258], ["Sb", 0.6239, 0.8556, 0.4349], ["Sb", 0.8981, 0.6019, 0.4338], ["In", 0.9956, 0.2465, 0.3797], ["In", 0.2419, 0.9896, 0.3826], ["In", 0.0027, 0.7515, 0.3873], ["In", 0.2356, 0.4878, 0.3836], ["In", 0.5075, 0.2572, 0.3843], ["In", 0.7406, 0.9889, 0.3844], ["In", 0.4975, 0.7485, 0.3825], ["In", 0.7505, 0.4994, 0.3862], ["Sb", 0.125, 0.125, 0.3354], ["Sb", 0.375, 0.375, 0.3354], ["Sb", 0.125, 0.625, 0.3354], ["Sb", 0.375, 0.875, 0.3354], ["Sb", 0.625, 0.125, 0.3354], ["Sb", 0.875, 0.375, 0.3354], ["Sb", 0.625, 0.625, 0.3354], ["Sb", 0.875, 0.875, 0.3354], ["In", 0.0, 0.0, 0.2875], ["In", 0.25, 0.25, 0.2875], ["In", 0.0, 0.5, 0.2875], ["In", 0.25, 0.75, 0.2875], ["In", 0.5, 0.0, 0.2875], ["In", 0.75, 0.25, 0.2875], ["In", 0.5, 0.5, 0.2875], ["In", 0.75, 0.75, 0.2875], ["Sb", 0.125, 0.375, 0.2396], ["Sb", 0.375, 0.125, 0.2396], ["Sb", 0.125, 0.875, 0.2396], ["Sb", 0.375, 0.625, 0.2396], ["Sb", 0.625, 0.375, 0.2396], ["Sb", 0.875, 0.125, 0.2396], ["Sb", 0.625, 0.875, 0.2396], ["Sb", 0.875, 0.625, 0.2396], ["In", 0.0, 0.25, 0.1917], ["In", 0.25, 0.0, 0.1917], ["In", 0.0, 0.75, 0.1917], ["In", 0.25, 0.5, 0.1917], ["In", 0.5, 0.25, 0.1917], ["In", 0.75, 0.0, 0.1917], ["In", 0.5, 0.75, 0.1917], ["In", 0.75, 0.5, 0.1917], ["Sb", 0.125, 0.125, 0.1438], ["Sb", 0.375, 0.375, 0.1438], ["Sb", 0.125, 0.625, 0.1438], ["Sb", 0.375, 0.875, 0.1438], ["Sb", 0.625, 0.125, 0.1438], ["Sb", 0.875, 0.375, 0.1438], ["Sb", 0.625, 0.625, 0.1438], ["Sb", 0.875, 0.875, 0.1438], ["In", 0.0114, 0.9872, 0.0963], ["In", 0.2669, 0.2362, 0.0952], ["In", 0.9998, 0.4996, 0.0981], ["In", 0.2435, 0.7586, 0.095], ["In", 0.5061, 0.9939, 0.0956], ["In", 0.7522, 0.2475, 0.0966], ["In", 0.4943, 0.5043, 0.0962], ["In", 0.7494, 0.7487, 0.0937], ["Sb", 0.1226, 0.3656, 0.0556], ["Sb", 0.3923, 0.117, 0.0455], ["Sb", 0.1284, 0.8768, 0.0383], ["Sb", 0.3638, 0.6303, 0.0476], ["Sb", 0.6251, 0.3779, 0.0517], ["Sb", 0.8879, 0.1203, 0.0561], ["Sb", 0.6195, 0.8667, 0.0438], ["Sb", 0.8857, 0.6241, 0.0457], ["In", 0.983, 0.2682, 0.0045], ["In", 0.2487, 0.0264, 0.9896], ["In", 0.0128, 0.7281, 0.99], ["In", 0.1928, 0.5261, 0.0098], ["In", 0.557, 0.2253, 0.9993], ["In", 0.7681, 0.9955, 0.0071], ["In", 0.4523, 0.7746, 0.9944], ["In", 0.776, 0.4715, 0.0055], ["Ta", 0.5994, 0.8087, 0.894], ["Zn", 0.918, 0.1719, 0.8852], ["Zn", 0.5288, 0.28, 0.8697], ["Zn", 0.5053, 0.0834, 0.5653], ["Ta", 0.2867, 0.3875, 0.8569], ["Zn", 0.7781, 0.7621, 0.8364], ["O", 0.5211, 0.5142, 0.9563], ["O", 0.8826, 0.0974, 0.8341], ["Zn", 0.4502, 0.295, 0.7861], ["O", 0.5649, 0.5403, 0.5805], ["O", 0.9636, 0.9544, 0.7792], ["Zn", 0.5484, 0.4548, 0.7369], ["O", 0.8004, 0.6198, 0.8218], ["O", 0.5663, 0.1408, 0.7463], ["O", 0.5659, 0.6556, 0.6482], ["Ta", 0.1434, 0.9168, 0.6507], ["O", 0.9764, 0.5952, 0.5415], ["O", 0.549, 0.3616, 0.6301], ["O", 0.1776, 0.85, 0.7854], ["Zn", 0.7764, 0.4907, 0.7032], ["O", 0.9997, 0.0394, 0.8917], ["Zn", 0.1607, 0.3591, 0.6899], ["O", 0.3672, 0.0373, 0.7214], ["O", 0.8281, 0.3478, 0.8185], ["Ta", 0.8856, 0.2777, 0.6779], ["O", 0.3781, 0.9031, 0.5153], ["Zn", 0.0537, 0.2996, 0.6055], ["O", 0.1103, 0.8789, 0.7], ["O", 0.0746, 0.8819, 0.8576], ["O", 0.005, 0.3452, 0.5506], ["Zn", 0.9951, 0.088, 0.6538], ["O", 0.2613, 0.3046, 0.5134], ["Zn", 0.0541, 0.8416, 0.749], ["O", 0.8225, 0.32, 0.9093], ["O", 0.3606, 0.6111, 0.7571], ["Zn", 0.3218, 0.9744, 0.5646], ["Zn", 0.5085, 0.7082, 0.8255], ["O", 0.4558, 0.954, 0.5914], ["O", 0.8409, 0.365, 0.7271], ["O", 0.3587, 0.1204, 0.5608], ["Zn", 0.116, 0.8365, 0.5677], ["Zn", 0.1288, 0.6143, 0.5419], ["O", 0.1211, 0.1357, 0.4991], ["Zn", 0.7364, 0.3288, 0.862], ["O", 0.8656, 0.9337, 0.9634], ["Zn", 0.4601, 0.0187, 0.6423], ["Zn", 0.3955, 0.9396, 0.9236], ["O", 0.7363, 0.9984, 0.7254], ["O", 0.943, 0.7272, 0.9345], ["O", 0.6065, 0.3181, 0.7932], ["O", 0.537, 0.5691, 0.8109], ["O", 0.6806, 0.4891, 0.75], ["O", 0.5525, 0.6592, 0.8858], ["Zn", 0.0065, 0.7874, 0.8906], ["Zn", 0.276, 0.4516, 0.5085], ["O", 0.7873, 0.1214, 0.9096], ["Zn", 0.3395, 0.4934, 0.7174], ["Zn", 0.8821, 0.0011, 0.7302], ["Ta", 0.6257, 0.1686, 0.7959], ["O", 0.0117, 0.284, 0.8695], ["Ta", 0.8346, 0.757, 0.7359], ["O", 0.3715, 0.1431, 0.6478], ["O", 0.1325, 0.3996, 0.6352], ["O", 0.3954, 0.525, 0.6193], ["Zn", 0.8625, 0.3012, 0.5482], ["O", 0.6128, 0.4057, 0.8802], ["Zn", 0.8765, 0.207, 0.7962], ["O", 0.8101, 0.753, 0.6213], ["Zn", 0.6958, 0.0596, 0.8717], ["O", 0.202, 0.7412, 0.5394], ["O", 0.7464, 0.7387, 0.8999], ["Zn", 0.5155, 0.4247, 0.5527], ["Zn", 0.7719, 0.4595, 0.6153], ["O", 0.8033, 0.7508, 0.5377], ["Zn", 0.8145, 0.8695, 0.917], ["O", 0.998, 0.9507, 0.6349], ["Ta", 0.0831, 0.5876, 0.9066], ["Ta", 0.1537, 0.0009, 0.8884], ["Zn", 0.4523, 0.0453, 0.766], ["O", 0.1683, 0.4876, 0.8891], ["Zn", 0.2531, 0.7003, 0.6026], ["O", 0.7933, 0.1922, 0.5221], ["O", 0.0477, 0.3588, 0.9597], ["O", 0.4722, 0.8767, 0.8839], ["O", 0.4713, 0.4939, 0.6909], ["O", 0.2844, 0.9572, 0.6602], ["Zn", 0.8352, 0.6231, 0.918], ["O", 0.62, 0.8027, 0.8357], ["O", 0.6896, 0.5145, 0.6572], ["Zn", 0.4003, 0.511, 0.7966], ["O", 0.1298, 0.9909, 0.944], ["Zn", 0.7004, 0.0856, 0.6359], ["Zn", 0.979, 0.3817, 0.7511], ["O", 0.1905, 0.5685, 0.5932], ["O", 0.3083, 0.7928, 0.7234], ["O", 0.8421, 0.4022, 0.5006], ["O", 0.5042, 0.8735, 0.6702], ["Zn", 0.498, 0.7747, 0.6292], ["O", 0.265, 0.9015, 0.8891], ["O", 0.148, 0.5091, 0.5048], ["O", 0.5998, 0.7852, 0.581], ["Zn", 0.96, 0.3757, 0.916], ["Ta", 0.963, 0.9781, 0.8334], ["O", 0.2776, 0.3182, 0.9079], ["O", 0.8188, 0.6316, 0.711], ["O", 0.254, 0.2466, 0.697], ["Zn", 0.4231, 0.6117, 0.5671], ["Zn", 0.4726, 0.8285, 0.5542], ["O", 0.7575, 0.8067, 0.7785], ["O", 0.7779, 0.9597, 0.5586], ["Zn", 0.6503, 0.6584, 0.5611], ["O", 0.3375, 0.0098, 0.8098], ["O", 0.6771, 0.93, 0.9008], ["O", 0.7413, 0.3703, 0.5722], ["O", 0.2402, 0.2668, 0.8317], ["Zn", 0.7138, 0.6775, 0.6598], ["O", 0.7813, 0.5754, 0.576], ["Zn", 0.9739, 0.0262, 0.9492], ["Zn", 0.7094, 0.8665, 0.5982], ["Zn", 0.2022, 0.9987, 0.7848], ["O", 0.9378, 0.1225, 0.7072], ["Zn", 0.6833, 0.1397, 0.713], ["Zn", 0.8756, 0.8735, 0.6486], ["O", 0.2402, 0.1113, 0.8879], ["O", 0.4407, 0.2696, 0.9606], ["O", 0.6371, 0.1355, 0.5901], ["O", 0.1066, 0.0558, 0.8306], ["O", 0.2869, 0.451, 0.9684], ["Zn", 0.9437, 0.6113, 0.8068], ["Ta", 0.3493, 0.1957, 0.9317], ["O", 0.7604, 0.2031, 0.6717], ["O", 0.3356, 0.8629, 0.9686], ["O", 0.4216, 0.3631, 0.8401], ["O", 0.9645, 0.6146, 0.6224], ["O", 0.1824, 0.9625, 0.5821], ["O", 0.6965, 0.1305, 0.9857], ["Zn", 0.74, 0.3572, 0.7709], ["Zn", 0.2608, 0.7791, 0.9317], ["O", 0.8729, 0.8765, 0.8566], ["O", 0.5511, 0.9201, 0.747], ["O", 0.1515, 0.718, 0.9065], ["Zn", 0.0709, 0.5262, 0.6245], ["Zn", 0.1837, 0.3281, 0.9521], ["O", 0.7541, 0.1895, 0.7679], ["O", 0.7391, 0.9441, 0.6456], ["Zn", 0.9694, 0.3807, 0.8305], ["O", 0.8362, 0.3283, 0.9899], ["O", 0.1742, 0.087, 0.7405], ["O", 0.9538, 0.2179, 0.6335], ["Ta", 0.2615, 0.1067, 0.6929], ["Zn", 0.3785, 0.8967, 0.6992], ["O", 0.3784, 0.7694, 0.8133], ["O", 0.1446, 0.0808, 0.6587], ["O", 0.7007, 0.7929, 0.7003], ["O", 0.2594, 0.4817, 0.8162], ["Ta", 0.8954, 0.6689, 0.5799], ["Zn", 0.2676, 0.1711, 0.6041], ["O", 0.1004, 0.5956, 0.9656], ["O", 0.4505, 0.7032, 0.5189], ["O", 0.9488, 0.5251, 0.9065], ["O", 0.9245, 0.1641, 0.9615], ["Zn", 0.103, 0.0635, 0.5542], ["O", 0.5195, 0.2868, 0.5465], ["O", 0.3886, 0.7387, 0.5946], ["Ta", 0.5306, 0.5144, 0.6403], ["Zn", 0.6853, 0.5673, 0.7971], ["O", 0.655, 0.0317, 0.8171], ["Zn", 0.3757, 0.2621, 0.5456], ["Zn", 0.1216, 0.266, 0.5316], ["O", 0.0125, 0.4802, 0.7916], ["Ta", 0.3844, 0.5273, 0.941], ["O", 0.1338, 0.1884, 0.5819], ["Zn", 0.3446, 0.1395, 0.8404], ["Ta", 0.2901, 0.7312, 0.7699], ["Zn", 0.1109, 0.7537, 0.8227], ["O", 0.2298, 0.1895, 0.9679], ["O", 0.4054, 0.4979, 0.5256], ["O", 0.6514, 0.2932, 0.9533], ["Zn", 0.2699, 0.4462, 0.6083], ["O", 0.4315, 0.1792, 0.8856], ["O", 0.87, 0.3978, 0.6508], ["Zn", 0.7067, 0.086, 0.5389], ["O", 0.9731, 0.7991, 0.5664], ["O", 0.3541, 0.6624, 0.9476], ["O", 0.0246, 0.3052, 0.7055], ["O", 0.6584, 0.5961, 0.5069], ["Zn", 0.5317, 0.5192, 0.8653], ["O", 0.5682, 0.7727, 0.9498], ["O", 0.9927, 0.9841, 0.5304], ["O", 0.8993, 0.8597, 0.7064], ["Zn", 0.6467, 0.9032, 0.7906], ["O", 0.4678, 0.1635, 0.8067], ["O", 0.1989, 0.4715, 0.7229], ["O", 0.0276, 0.6592, 0.8544], ["O", 0.3833, 0.5006, 0.8879], ["Zn", 0.6408, 0.4269, 0.9348], ["O", 0.9556, 0.7293, 0.7672], ["O", 0.3264, 0.3147, 0.5996], ["Ta", 0.7811, 0.2198, 0.9511], ["Zn", 0.6292, 0.2815, 0.5871], ["Zn", 0.3626, 0.8957, 0.8428], ["Zn", 0.7417, 0.4825, 0.529], ["Zn", 0.1045, 0.2087, 0.831], ["Zn", 0.6134, 0.6324, 0.9403], ["Zn", 0.159, 0.5126, 0.7746], ["O", 0.0151, 0.2493, 0.7852], ["Ta", 0.8814, 0.8864, 0.5332], ["O", 0.5861, 0.0518, 0.6728], ["O", 0.1666, 0.6593, 0.7822], ["Zn", 0.4352, 0.274, 0.6359], ["O", 0.6517, 0.2026, 0.8545], ["O", 0.1544, 0.7902, 0.6247], ["O", 0.8624, 0.8777, 0.4808], ["O", 0.3782, 0.0597, 0.951], ["O", 0.7321, 0.5442, 0.9501], ["Ta", 0.6305, 0.9217, 0.6993], ["O", 0.5766, 0.047, 0.5185], ["O", 0.4207, 0.4067, 0.7562], ["Zn", 0.0568, 0.1728, 0.7368]]}, "structure_after_r2scan": {"lattice_angstrom": [[13.113, 0.0, 0.0], [0.0, 13.113, 0.0], [0.0, 0.0, 34.205]], "sites_fractional": [["In", 0.0192, 0.0337, 0.469], ["In", 0.2291, 0.2197, 0.4607], ["In", 0.9924, 0.4759, 0.4996], ["In", 0.307, 0.7726, 0.495], ["In", 0.4913, 0.9842, 0.4778], ["In", 0.7633, 0.2828, 0.4715], ["In", 0.5056, 0.5837, 0.4866], ["In", 0.7624, 0.7273, 0.4773], ["Sb", 0.1027, 0.3714, 0.4306], ["Sb", 0.3862, 0.115, 0.4261], ["Sb", 0.1391, 0.8735, 0.4385], ["Sb", 0.3592, 0.6363, 0.4304], ["Sb", 0.6082, 0.3976, 0.437], ["Sb", 0.8656, 0.1312, 0.4268], ["Sb", 0.6237, 0.8571, 0.4343], ["Sb", 0.8969, 0.6078, 0.4342], ["In", 0.9951, 0.246, 0.3796], ["In", 0.2454, 0.9929, 0.3832], ["In", 0.0041, 0.7543, 0.3876], ["In", 0.2396, 0.4912, 0.3844], ["In", 0.5093, 0.2597, 0.3843], ["In", 0.7425, 0.9906, 0.3846], ["In", 0.4968, 0.7473, 0.3826], ["In", 0.7513, 0.5007, 0.3865], ["Sb", 0.125, 0.125, 0.3354], ["Sb", 0.375, 0.375, 0.3354], ["Sb", 0.125, 0.625, 0.3354], ["Sb", 0.375, 0.875, 0.3354], ["Sb", 0.625, 0.125, 0.3354], ["Sb", 0.875, 0.375, 0.3354], ["Sb", 0.625, 0.625, 0.3354], ["Sb", 0.875, 0.875, 0.3354], ["In", 0.0, 0.0, 0.2875], ["In", 0.25, 0.25, 0.2875], ["In", 0.0, 0.5, 0.2875], ["In", 0.25, 0.75, 0.2875], ["In", 0.5, 0.0, 0.2875], ["In", 0.75, 0.25, 0.2875], ["In", 0.5, 0.5, 0.2875], ["In", 0.75, 0.75, 0.2875], ["Sb", 0.125, 0.375, 0.2396], ["Sb", 0.375, 0.125, 0.2396], ["Sb", 0.125, 0.875, 0.2396], ["Sb", 0.375, 0.625, 0.2396], ["Sb", 0.625, 0.375, 0.2396], ["Sb", 0.875, 0.125, 0.2396], ["Sb", 0.625, 0.875, 0.2396], ["Sb", 0.875, 0.625, 0.2396], ["In", 0.0, 0.25, 0.1917], ["In", 0.25, 0.0, 0.1917], ["In", 0.0, 0.75, 0.1917], ["In", 0.25, 0.5, 0.1917], ["In", 0.5, 0.25, 0.1917], ["In", 0.75, 0.0, 0.1917], ["In", 0.5, 0.75, 0.1917], ["In", 0.75, 0.5, 0.1917], ["Sb", 0.125, 0.125, 0.1438], ["Sb", 0.375, 0.375, 0.1438], ["Sb", 0.125, 0.625, 0.1438], ["Sb", 0.375, 0.875, 0.1438], ["Sb", 0.625, 0.125, 0.1438], ["Sb", 0.875, 0.375, 0.1438], ["Sb", 0.625, 0.625, 0.1438], ["Sb", 0.875, 0.875, 0.1438], ["In", 0.0084, 0.9897, 0.0961], ["In", 0.2636, 0.241, 0.095], ["In", 0.9969, 0.5034, 0.0976], ["In", 0.2419, 0.7601, 0.0947], ["In", 0.5034, 0.9964, 0.095], ["In", 0.7501, 0.2496, 0.0969], ["In", 0.4928, 0.5055, 0.0957], ["In", 0.7457, 0.7524, 0.0929], ["Sb", 0.1208, 0.3711, 0.0539], ["Sb", 0.3898, 0.122, 0.0444], ["Sb", 0.1263, 0.8799, 0.0375], ["Sb", 0.3616, 0.6319, 0.0466], ["Sb", 0.6235, 0.379, 0.0505], ["Sb", 0.8867, 0.1245, 0.0547], ["Sb", 0.6149, 0.8691, 0.0416], ["Sb", 0.8842, 0.6286, 0.0436], ["In", 0.9824, 0.2736, 0.0028], ["In", 0.2459, 0.0273, 0.9891], ["In", 0.0134, 0.7328, 0.9879], ["In", 0.1923, 0.5319, 0.0073], ["In", 0.5538, 0.2277, 0.9977], ["In", 0.7651, 0.9986, 0.0067], ["In", 0.4447, 0.7759, 0.9924], ["In", 0.7739, 0.4753, 0.0049], ["Ta", 0.5948, 0.8125, 0.8937], ["Zn", 0.9155, 0.1761, 0.8845], ["Zn", 0.5244, 0.2851, 0.8715], ["Zn", 0.5065, 0.0947, 0.5629], ["Ta", 0.28, 0.3935, 0.856], ["Zn", 0.772, 0.766, 0.8353], ["O", 0.5203, 0.5167, 0.9545], ["O", 0.8824, 0.1008, 0.8324], ["Zn", 0.4514, 0.3073, 0.7875], ["O", 0.566, 0.5482, 0.582], ["O", 0.9652, 0.9556, 0.7786], ["Zn", 0.5444, 0.4662, 0.736], ["O", 0.7976, 0.6258, 0.8202], ["O", 0.5673, 0.1509, 0.746], ["O", 0.5789, 0.657, 0.6502], ["Ta", 0.1381, 0.9215, 0.6549], ["O", 0.9758, 0.6012, 0.5428], ["O", 0.5399, 0.365, 0.625], ["O", 0.1828, 0.8572, 0.7883], ["Zn", 0.7713, 0.4991, 0.7032], ["O", 0.9972, 0.0456, 0.8911], ["Zn", 0.1595, 0.3667, 0.6893], ["O", 0.3692, 0.047, 0.72], ["O", 0.8267, 0.3558, 0.8183], ["Ta", 0.887, 0.2886, 0.6771], ["O", 0.3815, 0.9087, 0.5145], ["Zn", 0.055, 0.3068, 0.605], ["O", 0.1046, 0.8802, 0.7037], ["O", 0.0708, 0.8862, 0.859], ["O", 0.0072, 0.3543, 0.5498], ["Zn", 0.9923, 0.0967, 0.6539], ["O", 0.2596, 0.3139, 0.5111], ["Zn", 0.0589, 0.8352, 0.7542], ["O", 0.8185, 0.3236, 0.9082], ["O", 0.3552, 0.6189, 0.7558], ["Zn", 0.3226, 0.9847, 0.5616], ["Zn", 0.5077, 0.7122, 0.8252], ["O", 0.4566, 0.9663, 0.5891], ["O", 0.8407, 0.3754, 0.7262], ["O", 0.3597, 0.1302, 0.5567], ["Zn", 0.1159, 0.8464, 0.5691], ["Zn", 0.1278, 0.6228, 0.5436], ["O", 0.1195, 0.1433, 0.4975], ["Zn", 0.7327, 0.3357, 0.8611], ["O", 0.8649, 0.9349, 0.9629], ["Zn", 0.4611, 0.0247, 0.6406], ["Zn", 0.39, 0.9441, 0.9224], ["O", 0.7362, 0.0101, 0.7254], ["O", 0.9574, 0.7197, 0.9306], ["O", 0.6068, 0.3266, 0.7946], ["O", 0.5323, 0.5737, 0.8099], ["O", 0.6772, 0.4964, 0.7498], ["O", 0.5534, 0.6633, 0.8842], ["Zn", 0.9722, 0.791, 0.8826], ["Zn", 0.2724, 0.4617, 0.5091], ["O", 0.7864, 0.1244, 0.9087], ["Zn", 0.3351, 0.4993, 0.7168], ["Zn", 0.8834, 0.0065, 0.7308], ["Ta", 0.6232, 0.1764, 0.7966], ["O", 0.0073, 0.2884, 0.8682], ["Ta", 0.83, 0.7647, 0.7343], ["O", 0.3674, 0.1468, 0.6449], ["O", 0.1321, 0.4076, 0.6346], ["O", 0.3966, 0.5298, 0.6183], ["Zn", 0.8653, 0.3106, 0.548], ["O", 0.6088, 0.411, 0.8797], ["Zn", 0.8764, 0.215, 0.7965], ["O", 0.8107, 0.7657, 0.6205], ["Zn", 0.6883, 0.0667, 0.8724], ["O", 0.204, 0.7491, 0.5416], ["O", 0.7476, 0.7456, 0.8999], ["Zn", 0.4994, 0.4291, 0.5605], ["Zn", 0.7703, 0.4627, 0.6156], ["O", 0.8032, 0.7553, 0.5378], ["Zn", 0.8032, 0.8804, 0.9178], ["O", 0.9976, 0.958, 0.6359], ["Ta", 0.0803, 0.5941, 0.9034], ["Ta", 0.1498, 0.0052, 0.8886], ["Zn", 0.4511, 0.056, 0.7655], ["O", 0.1583, 0.4871, 0.8855], ["Zn", 0.2532, 0.7114, 0.6038], ["O", 0.7968, 0.2006, 0.5219], ["O", 0.0456, 0.3663, 0.9583], ["O", 0.4687, 0.8799, 0.8832], ["O", 0.4657, 0.4986, 0.6896], ["O", 0.279, 0.9636, 0.662], ["Zn", 0.8351, 0.625, 0.9167], ["O", 0.6183, 0.8079, 0.8352], ["O", 0.6791, 0.4898, 0.6586], ["Zn", 0.3935, 0.5197, 0.7956], ["O", 0.1269, 0.9953, 0.9438], ["Zn", 0.6986, 0.1, 0.6365], ["Zn", 0.9788, 0.3865, 0.7512], ["O", 0.1905, 0.5788, 0.5945], ["O", 0.3057, 0.8008, 0.7233], ["O", 0.842, 0.4121, 0.5], ["O", 0.5029, 0.883, 0.6697], ["Zn", 0.5035, 0.7742, 0.6324], ["O", 0.2628, 0.9071, 0.8871], ["O", 0.1465, 0.5234, 0.5038], ["O", 0.5996, 0.7914, 0.5828], ["Zn", 0.9561, 0.3797, 0.9152], ["Ta", 0.9641, 0.9836, 0.8323], ["O", 0.274, 0.3212, 0.9065], ["O", 0.8074, 0.6432, 0.7052], ["O", 0.2549, 0.2551, 0.6937], ["Zn", 0.4208, 0.6197, 0.5698], ["Zn", 0.4708, 0.8353, 0.5571], ["O", 0.7565, 0.8148, 0.7776], ["O", 0.7762, 0.9648, 0.5572], ["Zn", 0.6529, 0.6658, 0.5627], ["O", 0.3389, 0.0182, 0.8085], ["O", 0.67, 0.9361, 0.9008], ["O", 0.7423, 0.3774, 0.5711], ["O", 0.2376, 0.2721, 0.8303], ["Zn", 0.718, 0.6993, 0.6597], ["O", 0.782, 0.5824, 0.5785], ["Zn", 0.9714, 0.0307, 0.9487], ["Zn", 0.7061, 0.8793, 0.598], ["Zn", 0.2029, 0.006, 0.784], ["O", 0.9364, 0.1287, 0.7074], ["Zn", 0.6899, 0.1534, 0.7149], ["Zn", 0.8726, 0.8858, 0.6483], ["O", 0.2364, 0.1158, 0.8868], ["O", 0.4372, 0.275, 0.9594], ["O", 0.6379, 0.1434, 0.589], ["O", 0.1044, 0.0595, 0.8298], ["O", 0.2844, 0.4545, 0.9665], ["Zn", 0.9431, 0.62, 0.8053], ["Ta", 0.3451, 0.1996, 0.9313], ["O", 0.7605, 0.2147, 0.6717], ["O", 0.3286, 0.8633, 0.9655], ["O", 0.4173, 0.3692, 0.841], ["O", 0.9671, 0.6267, 0.6238], ["O", 0.1846, 0.9724, 0.5785], ["O", 0.6942, 0.1327, 0.9839], ["Zn", 0.7393, 0.3654, 0.7706], ["Zn", 0.2625, 0.7769, 0.926], ["O", 0.87, 0.88, 0.8552], ["O", 0.5489, 0.9317, 0.7476], ["O", 0.1727, 0.7092, 0.8918], ["Zn", 0.0716, 0.5358, 0.6261], ["Zn", 0.1809, 0.3319, 0.9511], ["O", 0.7528, 0.1991, 0.7687], ["O", 0.7378, 0.957, 0.6448], ["Zn", 0.967, 0.3914, 0.8311], ["O", 0.835, 0.333, 0.9883], ["O", 0.1776, 0.0974, 0.7405], ["O", 0.9525, 0.2259, 0.6326], ["Ta", 0.2615, 0.1145, 0.6919], ["Zn", 0.3781, 0.9044, 0.6994], ["O", 0.3801, 0.7763, 0.8126], ["O", 0.1404, 0.0848, 0.6606], ["O", 0.6961, 0.8086, 0.7003], ["O", 0.2551, 0.4857, 0.8145], ["Ta", 0.8967, 0.6762, 0.581], ["Zn", 0.2685, 0.1773, 0.6004], ["O", 0.1101, 0.6089, 0.9609], ["O", 0.4478, 0.7087, 0.5216], ["O", 0.9466, 0.5268, 0.9029], ["O", 0.9236, 0.169, 0.96], ["Zn", 0.101, 0.071, 0.5526], ["O", 0.5203, 0.2971, 0.5426], ["O", 0.3904, 0.7476, 0.5983], ["Ta", 0.5357, 0.5167, 0.6409], ["Zn", 0.6813, 0.5712, 0.7977], ["O", 0.6521, 0.039, 0.8171], ["Zn", 0.3766, 0.2716, 0.5418], ["Zn", 0.1215, 0.2733, 0.5307], ["O", 0.0104, 0.487, 0.7909], ["Ta", 0.3832, 0.5311, 0.94], ["O", 0.1331, 0.1955, 0.5806], ["Zn", 0.3418, 0.146, 0.84], ["Ta", 0.2884, 0.7406, 0.7702], ["Zn", 0.1382, 0.7557, 0.8351], ["O", 0.2261, 0.193, 0.967], ["O", 0.402, 0.5046, 0.5272], ["O", 0.6486, 0.2951, 0.9518], ["Zn", 0.2694, 0.4543, 0.6087], ["O", 0.429, 0.1808, 0.8854], ["O", 0.8761, 0.4077, 0.6491], ["Zn", 0.7105, 0.0942, 0.5391], ["O", 0.9733, 0.8066, 0.5659], ["O", 0.3566, 0.6668, 0.9468], ["O", 0.0243, 0.3112, 0.7049], ["O", 0.6586, 0.6042, 0.5079], ["Zn", 0.525, 0.5216, 0.864], ["O", 0.5647, 0.774, 0.9485], ["O", 0.9888, 0.9928, 0.5292], ["O", 0.8932, 0.8674, 0.7057], ["Zn", 0.6457, 0.9104, 0.7906], ["O", 0.4668, 0.1728, 0.8062], ["O", 0.1938, 0.4812, 0.7218], ["O", 0.0177, 0.6659, 0.8532], ["O", 0.3764, 0.5096, 0.8867], ["Zn", 0.6398, 0.4298, 0.9342], ["O", 0.951, 0.7286, 0.7631], ["O", 0.3244, 0.3229, 0.5961], ["Ta", 0.7794, 0.2231, 0.9502], ["Zn", 0.6291, 0.2885, 0.5834], ["Zn", 0.3614, 0.9036, 0.8414], ["Zn", 0.7413, 0.4906, 0.5301], ["Zn", 0.1019, 0.2144, 0.8305], ["Zn", 0.6126, 0.6351, 0.94], ["Zn", 0.1551, 0.5241, 0.7739], ["O", 0.0144, 0.2548, 0.7842], ["Ta", 0.8808, 0.8916, 0.5326], ["O", 0.5836, 0.0634, 0.6721], ["O", 0.1656, 0.6696, 0.7858], ["Zn", 0.4271, 0.2794, 0.6344], ["O", 0.647, 0.2085, 0.8552], ["O", 0.1525, 0.8006, 0.6257], ["O", 0.8632, 0.8788, 0.4801], ["O", 0.3746, 0.0633, 0.9504], ["O", 0.7313, 0.548, 0.9488], ["Ta", 0.6276, 0.9376, 0.6999], ["O", 0.581, 0.0578, 0.5166], ["O", 0.4188, 0.415, 0.7557], ["Zn", 0.0563, 0.1779, 0.7363]]}, "definitions": "The barrier for holes is the channel's valence edge less the insulator's, and that for electrons is the insulator's conduction edge less the channel's. By our own rule, the glass's valence edge passes over one filled level for every 20 anions, which in oxides usually puts it 0.2 to 0.7 eV under the highest, and with nitrogen can put it further. Its conduction edge passes over up to as many empty levels that are spread over fewer than ten atoms.", "notes_on_the_results": {"caveats": ["The channel has next to no gap in this calculation, and any that the real one has would lower the barrier for electrons."]}, "run_times": ["r²SCAN and HSE06 on the channel's crystal in our DFT code (8 atoms): 59 s on 16 vCPUs (AMD EPYC).", "melt, quench and vibrations of the glass with PET-MAD, 6 runs (115 atoms): 2,824 to 3,117 s each on 4 vCPUs (AMD EPYC).", "r²SCAN relaxation of the glass in our DFT code, 6 runs (115 atoms): 147 to 1,244 s each on 16 vCPUs (AMD EPYC, Intel Xeon).", "levels of the glass in our DFT code, once with HSE06 and twice with dielectric-dependent PBE0, 6 runs (115 atoms): 307 to 850 s each on 16 vCPUs (AMD EPYC, Intel Xeon).", "melt and quench of the insulator on the channel with PET-MAD, 10 runs (307 atoms): 701 to 1,965 s each on 16 vCPUs (AMD EPYC, Intel Xeon).", "r²SCAN relaxation of the stack in our DFT code, 10 runs (307 atoms): 619 to 1,756 s each on 16 vCPUs (AMD EPYC, Intel Xeon)."]}